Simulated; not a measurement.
{"formula": "TiPt9Al2", "space_group": "P4/mmm", "property": "electric field gradients and quadrupole couplings", "method": {"name": "r²SCAN", "program": "dft", "known_error": "These runs use's own PAW data, which differ from the ground state's."}, "notes": ["The gradients are for atoms at rest. Vzz is the tensor's principal value of largest size. A coupling is the size of eQVzz/h, for the isotope's tabulated quadrupole moment Q (Stone, IAEA, INDC(NDS)-0833, 2021). A site's number counts its element's sites in the structure's order.", "Spin–orbit coupling is left out, which can move the gradients at and beside Pt. In our tests it moved some heavy elements' by next to nothing, and Bi's in Bi₂Se₃ by over half."], "caution": "Some of these results are doubtful; see the notes after them.", "structure": {"cell": {"a": 3.902, "c": 11.681}, "sites": [["Ti", "1a", 0, 0, 0], ["Pt", "1c", 0.5, 0.5, 0], ["Pt", "2e", 0, 0.5, 0.5], ["Pt", "2h", 0.5, 0.5, 0.3333], ["Pt", "4i", 0, 0.5, 0.1658], ["Al", "2g", 0, 0, 0.3374]], "relaxed_in": "r²SCAN", "starting_structure": "a calculated one from the Alexandria database"}, "values": {"sites": {"Ti": {"Vzz_1e21_V_per_m2": 0.29, "asymmetry": 0.0, "isotope": "49Ti", "quadrupole_coupling_size_MHz": 1.73, "highest_NQR_line_MHz": 0.37}, "Pt1": {"Vzz_1e21_V_per_m2": -7.77, "asymmetry": 0.0, "Vzz_axis": "along c"}, "Pt2": {"Vzz_1e21_V_per_m2": -12.9, "asymmetry": 0.14, "Vzz_axis": "at right angles to c"}, "Pt3": {"Vzz_1e21_V_per_m2": -10.6, "asymmetry": 0.0, "Vzz_axis": "along c"}, "Pt4": {"Vzz_1e21_V_per_m2": -9.15, "asymmetry": 0.06, "Vzz_axis": "at right angles to c"}, "Al": {"Vzz_1e21_V_per_m2": 0.08, "asymmetry": 0.0, "isotope": "27Al", "quadrupole_coupling_size_MHz": 0.272, "highest_NQR_line_MHz": 0.081}}}, "ground_state": {"method": "r²SCAN", "program": "dft", "energy_above_hull_meV_per_atom": 0, "magnetic_order": "none"}, "notes_on_the_results": {"notes": ["By Löwdin's projections in the DFT code, Pt2's d orbitals hold 8.98 electrons, and dxy + dx²−y² − (dxz + dyz)/2 − dz² is +0.05, with z along the axis of Vzz; Pt3's d orbitals hold 8.98 electrons, and dxy + dx²−y² − (dxz + dyz)/2 − dz² is +0.06, with z along the axis of Vzz; Pt4's d orbitals hold 8.95 electrons, and dxy + dx²−y² − (dxz + dyz)/2 − dz² is +0.04, with z along the axis of Vzz. These counts move charge from anions to cations, so they compare only between sites with like neighbours, and to about 0.03 electron. A positive imbalance makes Vzz more positive, but uneven p orbitals, which aren't counted, often outweigh it.", "The gradient at Pt1, Pt2, Pt3 and Pt4 is what is left of large parts that cancel.", "At Ti and Al, a coarser mesh of k-points may change the gradient by up to a quarter, or by 0.04 × 10²¹ V/m² where it is small.", "We haven't compared a gradient at Pt1, Pt2, Pt3 and Pt4 with measurement, so the known error doesn't cover it."]}, "run_times": {"this_property": ["r²SCAN single point with electric field gradients (12 atoms, 1,024 k-points): 78 s on 4 vCPUs (Intel Xeon).", "r²SCAN single point with electric field gradients on a coarser k-mesh as a check (12 atoms, 486 k-points): 16 s on 4 vCPUs (Intel Xeon).", "r²SCAN single point (12 atoms, 486 k-points): 36 s on 4 vCPUs (AMD EPYC).", "Together these used 8.7 vCPU-minutes."]}}